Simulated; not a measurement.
{"defect": "a vacancy of O", "place": "4.0 Å from the electrode's outer plane at interface 1, in the amorphous HfO₂", "stack": "amorphous HfO₂ between W(110) electrodes with 6.2 more O per nm²", "series": ["A vacancy of O, in a stack of amorphous HfO₂ between W(110) electrodes with 6.2 more O per nm², by its depth"], "model": "The clean cell has 250 atoms and an area of 114 Å², with sides of 10.4 and 11.0 Å. It repeats the electrode and the oxide with no vacuum, so it's a shorted capacitor with two interfaces, whose outer planes of metal are 19.9 Å apart. The electrode is 5 atomic planes of bcc W(110). It has r²SCAN's lattice. The oxide has 7 O atoms beyond its formula for each interface. So thin a glass lies partly in layers along the electrodes. The learned potential PET-MAD melted the oxide and cooled it over 19 ps to its bulk's density, with springs that kept the electrode whole and the layers from mixing. r²SCAN took the lowest of 3 such stacks, tried 28 local disturbances on it (none of the last round lowered it by over 0.06 eV), and relaxed its atoms and period. It is one model, and a real interface has many structures. A barrier comes from a straight line through the oxide's inner potentials, extended towards the metal, though in a glass they can bend. ", "method": "Plane-wave PAW DFT, with waves that fade out about a cutoff of 510 eV and end at 561, a shifted 2×2×1 k-mesh and 0.2 eV of Gaussian smearing, extrapolated to none. The meta-GGA r²SCAN and the screened hybrid HSE06 each relaxed all the atoms, and the meta-GGA LAK is a single point on r²SCAN's structures. Each functional's last run had a search for lower electronic states, and a free spin unless a note says otherwise. A hybrid gives the oxide the widest gap of these, and is the least suited to the metal. The learned potential PET-MAD relaxed 11 starts at this site. r²SCAN relaxed 3 of the resulting forms and the unrelaxed site, and then the lowest with its ions moved as for a higher and a lower charge. HSE06 began from r²SCAN's lowest, from any near rival of another charge, from the unrelaxed site, and with those moves if a level lay near the Fermi level. Before r²SCAN's lowest form was chosen, another learned potential relaxed 64 distortions of the best so far, which gave no new form to try. The lattice is the clean stack's. Every formation energy includes r²SCAN's step to a 4×4×1 mesh, which is +0.06 eV. The oxide's band edges are its bulk's in the same functional, lined up by the potential at its inner atoms. A glass's lie in the tails of its bands. The cell is neutral, so any charge on the defect comes from the electrodes, whose Fermi level sets it. Every value is for this cell's 8.8 × 10¹³ defects per cm², with no correction to a lone defect. Inside the oxide that density favours smaller charges, lowers a positive defect's levels and raises a negative one's. No value has vibrations or temperature.", "known_errors": "Against 10 measured barriers for electrons, in stacks with stoichiometric interfaces, HSE06 was 1.34 eV off on average (42% of their size), mostly too low. That failed our check, as it did no better between like cases than predicting no change. Against 8 measured barriers for electrons, in stacks with oxidised interfaces, HSE06 was 0.80 eV off on average (25% of their size), mostly too low. That failed our check, as it did no better between like cases than predicting no change. A defect's shift of the barrier had the measured sign in 9 of 9 cases in HSE06, as a median over sites, though 7 of those medians were under 0.1 eV. No formation energy or size of a shift was checked. Where this model's barriers differ from a real gate's, a defect inside the oxide can take another charge there, and its energy differs by about its charge times that. In r²SCAN, doubling the cell's area (at one k-point) lowered the formation energies of charged defects inside the oxide by 0.07 to 0.21 eV in HfO₂ (four cases, averaging 3.5% of their mean size) and by 0.4 to 0.5 eV in SiO₂ (three, 23%). It moved two in amorphous Al₂O₃ by −0.1 and +0.7 eV, the second of which had rebuilt the small cell's glass, and two at an interface by up to 0.06 eV. A harder search, from other random starts, agreed within 0.02 eV in 22 of 23 sampled cases, and lowered one O vacancy in a glass by 1.4 eV (23%). Both used only PET-MAD. Further starts from another learned potential lowered 5 of 50 cases by over 0.1 eV, by a median of 0.4 eV (19%) and up to 4.8, and the method says whether this case had those. No search annealed, so a lower form can still be missed, above all in a glass.", "notes": ["The functionals give it different charges, as the electrode's gain shows, and so different shifts.", "It's only metastable here: a relaxation in which the vacancy hopped or its surroundings rebonded gave a lower formation energy, of about 4.31 eV in HSE06.", "In r²SCAN the bonding also changed over 5 Å from the defect (7 bonds), which is particular to this model, and the bands' shifts include that dipole. Atoms there moved by up to 1.1 Å, so in another cell the energy could differ by half an eV or more.", "The barrier's shift is this form's, and not the defect's in general. In r²SCAN another form, in which no atom has left its site, is 0.34 eV higher, and at this cell's density shifts it by +0.02 eV instead of −0.14."], "conventions": "A formation energy exchanges atoms with O₂ molecules. Edges and peaks count from the Fermi level, and the near atoms' places from the defect, with z rising through the oxide from interface 1 to 2. The barrier runs from the Fermi level to the oxide's conduction edge, and HSE06's is for its own relaxed stack. The bands' shift fades towards a far electrode because the two are shorted. The barrier's shift follows that of the bands back to the nearer interface, and a positive one raises the electrode's effective work function. A peak is one in the density of Kohn–Sham states on the oxide's atoms near the defect, between −5 and +2.8 eV, and isn't a charge transition level. An orbital of both spins that lay wholly on those atoms would count as two states. The energy of moving this site's O atom elsewhere is the vacancy's formation energy plus that of the O in its new place, in a separate cell with r²SCAN's structure, so the two don't interact. A negative scavenging energy means that the electrode's interior would take it. An O that is added at the interface often takes another's site and pushes that one along it or into the oxide, so its energy depends on this model's structure.", "the_site_in_the_clean_stack_in_r²SCAN": [{"atom": "O112", "bonds_angstrom": ["Hf 2.12", "Hf 2.18", "Hf 2.22", "Hf 2.30"], "bader_charge": -1.36}], "formation_energy_eV": {"HSE06": 6.21, "LAK": 6.07, "r²SCAN": 6.14}, "scavenging_energies_eV": {"between the electrode's inner atoms": {"HSE06": 6.79, "LAK": 6.56, "r²SCAN": 6.22}}, "moving_its_O_to_the_nearer_interface_eV": {"HSE06": 2.47, "LAK": 2.19, "r²SCAN": 2.13}, "shift_of_that_barrier_eV": {"HSE06": -0.01, "LAK": -0.14, "r²SCAN": -0.14}, "agreement_of_the_functionals": {"formation_energy": "the same sign in all, with a spread of 0.14 eV, or 2% of its mean size", "shift_of_the_barrier": "within 0.02 eV of zero in some, with a spread of 0.13 eV, or 134% of its mean size"}, "relaxed_structure": {"HSE06": {"bonds_angstrom": {"Hf206": {"O141": 1.97, "O233": 2.05, "O110": 2.05, "O148": 2.06, "O171": 2.19}, "Hf219": {"O172": 2.02, "O240": 2.07, "O183": 2.1, "O233": 2.14, "O188": 2.21, "O213": 2.39}, "Hf101": {"O242": 2.07, "O172": 2.1, "O175": 2.12, "O220": 2.16, "O140": 2.29, "O173": 2.36, "O117": 2.37}, "Hf193": {"O145": 2.02, "O91": 2.07, "O242": 2.16, "O173": 2.17, "O183": 2.18, "O82": 2.2}}, "distances_across_the_vacancy_angstrom": {"Hf101–Hf193": {"now": 3.2, "clean": 3.2}, "Hf206–Hf219": {"now": 3.37, "clean": 3.36}, "Hf219–Hf101": {"now": 3.38, "clean": 3.42}, "Hf219–Hf193": {"now": 3.6, "clean": 3.58}, "Hf206–Hf193": {"now": 3.89, "clean": 3.85}, "Hf206–Hf101": {"now": 4.01, "clean": 4.01}}, "largest_move_of_a_host_atom_angstrom": {"within 5 Å": 0.08, "beyond": 0.05}, "near_atoms_angstrom": {"Hf219": [-1.7, -1.02, 0.84], "Hf101": [-0.89, 1.71, -0.98], "Hf206": [1.2, -1.7, -0.74], "Hf193": [0.89, 1.34, 1.66], "O242": [1.02, 2.19, -0.33], "O183": [-0.66, -0.02, 2.36], "O233": [-0.02, -2.37, 0.76], "O172": [-2.42, 0.4, -0.4], "O141": [2.5, -0.25], "O175": [0.07, 0.82, -2.66], "O173": [2.21, 1.32], "O110": [0.13, -1.92, -2.48], "O145": [2.84, 1.03, 1.24], "O148": [2.58, -2.39, 0.63], "Hf94": [3.04, 1.7, -0.9], "O132": [1.5, -1.3, 3.13], "O240": [-2.72, -2.71, 0.24], "O188": [-3.33, -0.15, 2.04], "O117": [-2.47, 1.55, -2.73], "O220": [-2.57, 3.06, -0.78], "O82": [1.19, 3.53, 1.67], "O213": [-2.01, -2.26, 2.86], "O140": [-0.51, 3.44, -2.43], "O91": [0.98, 2.03, 3.61], "O171": [2.63, -2.57, -2.15]}}, "r²SCAN": {"bonds_angstrom": {"Hf206": {"O141": 1.92, "O148": 2.01, "O171": 2.03, "O110": 2.04, "O233": 2.11}, "Hf219": {"O240": 2.01, "O172": 2.02, "O183": 2.09, "O188": 2.14, "O233": 2.15, "O213": 2.34}, "Hf101": {"O242": 2.03, "O172": 2.12, "O220": 2.14, "O140": 2.16, "O175": 2.22, "O173": 2.34, "O117": 2.44, "O167": 2.45}, "Hf193": {"O91": 2.02, "O145": 2.02, "O242": 2.08, "O183": 2.17, "O173": 2.32, "O82": 2.34, "O132": 2.37}}, "distances_across_the_vacancy_angstrom": {"Hf101–Hf193": {"now": 3.49, "clean": 3.19}, "Hf206–Hf219": {"now": 3.9, "clean": 3.35}, "Hf219–Hf101": {"now": 3.79, "clean": 3.43}, "Hf219–Hf193": {"now": 3.87, "clean": 3.58}, "Hf206–Hf193": {"now": 4.2, "clean": 3.83}, "Hf206–Hf101": {"now": 4.55, "clean": 3.99}}, "new_bonds_between_host_atoms_angstrom": {"W74–O110": 2.35, "Hf95–O238": 2.16, "Hf101–O167": 2.45, "O104–Hf139": 2.42, "O125–Hf146": 2.07, "O132–Hf193": 2.37, "Hf169–O224": 2.68}, "broken_bonds_angstrom": {"W72–O134": 3.03, "W76–O239": 2.99, "W79–O134": 3.34, "Hf95–O242": 3.39, "O115–Hf139": 3.23, "O125–Hf223": 3.15}, "largest_move_of_a_host_atom_angstrom": {"within 5 Å": 0.97, "beyond": 1.15}}}, "other_minima_without_the_electronic_search": {"HSE06": [{"eV_higher": 0.22, "spin_in_the_oxide_muB": 0.9}, {"eV_higher": 0.28, "spin_in_the_oxide_muB": 0.9}], "r²SCAN": [{"eV_higher": 0.34}, {"eV_higher": 0.48, "spin_in_the_oxide_muB": 0.9}]}, "electrons": {"HSE06": {"oxide_edges_nearest_the_defect_in_the_clean_stack_eV": {"valence": -4.11}, "those_edges_as_the_layer_of_defects_shifts_them_eV": {"valence": -4.12}, "peaks_that_it_adds_in_that_gap": [{"eV": -0.99, "state": "filled", "states_on_the_near_atoms": 1.7, "mostly_on": ["Hf219", "Hf206", "Hf101", "Hf193"]}], "bader_electrons_gained_by_the_electrode": 0.0, "bader_charges": {"Hf206": 2.47, "Hf219": 2.23, "Hf101": 2.46, "Hf193": 2.6}, "their_changes_from_the_clean_stack": {"Hf206": -0.26, "Hf219": -0.53, "Hf101": -0.3, "Hf193": -0.16}, "spin_on_the_near_atoms_muB": 0.0, "shift_of_the_oxide's_bands_eV_by_distance_from_that_interface": {"5 Å": 0.0, "8 Å": 0.0, "11 Å": -0.01, "13 Å": -0.01, "16 Å": 0.0}}, "LAK": {"oxide_edges_nearest_the_defect_in_the_clean_stack_eV": {"valence": -3.48}, "those_edges_as_the_layer_of_defects_shifts_them_eV": {"valence": -3.58, "conduction": 1.0}, "peaks_that_it_adds_in_that_gap": [{"eV": 0.89, "state": "empty", "states_on_the_near_atoms": 0.9, "mostly_on": ["Hf206", "O233", "Hf219"]}], "bader_electrons_gained_by_the_electrode": 0.92, "bader_charges": {"Hf206": 2.68, "Hf219": 2.74, "Hf101": 2.75, "Hf193": 2.76}, "their_changes_from_the_clean_stack": {"Hf206": -0.05, "Hf219": -0.02, "Hf101": -0.01, "Hf193": 0.0}, "spin_on_the_near_atoms_muB": 0.0, "shift_of_the_oxide's_bands_eV_by_distance_from_that_interface": {"5 Å": -0.1, "8 Å": -0.11, "11 Å": -0.07, "14 Å": -0.04, "16 Å": -0.02}}, "r²SCAN": {"oxide_edges_nearest_the_defect_in_the_clean_stack_eV": {"valence": -3.38}, "those_edges_as_the_layer_of_defects_shifts_them_eV": {"valence": -3.46, "conduction": 0.98}, "peaks_that_it_adds_in_that_gap": [{"eV": 0.9, "state": "empty", "states_on_the_near_atoms": 0.8, "mostly_on": ["Hf206", "O233", "Hf219"]}], "bader_electrons_gained_by_the_electrode": 0.88, "bader_charges": {"Hf206": 2.63, "Hf219": 2.69, "Hf101": 2.71, "Hf193": 2.71}, "their_changes_from_the_clean_stack": {"Hf206": -0.05, "Hf219": -0.01, "Hf101": 0.0, "Hf193": 0.0}, "spin_on_the_near_atoms_muB": 0.0, "shift_of_the_oxide's_bands_eV_by_distance_from_that_interface": {"5 Å": -0.09, "8 Å": -0.11, "11 Å": -0.07, "14 Å": -0.04, "16 Å": -0.02}}}, "run_times": ["search of the defect's forms with the learned potential PET-MAD, 3 runs (249 to 251 atoms): 146 to 427 s each on 16 vCPUs (AMD EPYC, Intel Xeon).", "relaxation with r²SCAN, 16 runs (250 to 251 atoms): 175 to 1,103 s each on 16 vCPUs (AMD EPYC, Intel Xeon).", "single point with r²SCAN, 10 runs (249 to 251 atoms): 296 to 1,482 s each on 32 vCPUs (AMD EPYC, Intel Xeon).", "relaxation with r²SCAN, 6 runs (249 atoms): 390 to 2,410 s each on 32 vCPUs (AMD EPYC, Intel Xeon).", "relaxations with a learned potential, and not DFT, 3 runs (249 to 251 atoms): 10 to 15 s each on one shared H100.", "single point with HSE06 (250 atoms): 222 s on one H100.", "relaxation with HSE06, 6 runs (249 to 250 atoms): 52 to 120 s each on one H200.", "single point with HSE06, 6 runs (249 to 251 atoms): 212 to 267 s each on one H200.", "single point with LAK, 6 runs (249 to 251 atoms): 974 to 1,740 s each on 32 vCPUs (AMD EPYC, Intel Xeon).", "survey of an interstitial's places with the learned potential PET-MAD, 2 runs (251 atoms): 118 to 229 s each on 16 vCPUs (AMD EPYC).", "single point with PBEsol, 3 runs (250 to 251 atoms): 487 to 795 s each on 32 vCPUs (AMD EPYC)."]}